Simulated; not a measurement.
{"formula": "Cd2TeSe", "space_group": "I-42d", "property": "infrared spectrum", "method": {"name": "r²SCAN+rVV10, from the harmonic vibrations at Γ and the Born charges, with the response to a field in r²SCAN", "program": "dft", "known_error": "In our tests of r²SCAN on 200 measured infrared and Raman lines of 41 crystals, half of the frequencies were within 1.6% and nine in ten within 7%, soft ones worst, but no intensity was compared with a measurement."}, "notes": ["By symmetry, the optical modes are A1 + 3B1, seen in Raman spectra alone; 3B2 + 6E, seen in both Raman and infrared spectra; and 2A2, seen in neither.", "Only a few kinds of bond are examined in naming a mode's motion, so it may also stretch others.", "The lines are at their harmonic, transverse frequencies. Stability away from Γ wasn't calculated. Intensities are areas, averaged over directions and for a mole of the formula as it's written. A relative one has the largest as 100, and is null where symmetry forbids the line. Brackets give the direction of the field that is absorbed. Only the main shares of the kinetic energy are given.", "The values leave out spin–orbit coupling.", "The remaining notes are on the crystal's structure and ground state.", "Without spin–orbit coupling, a narrow gap in r²SCAN+rVV10 of a compound of Sb, Te, Hg or Tl can be too wide as well as too narrow.", "With spin–orbit coupling a gap in r²SCAN+rVV10 is usually too narrow, so it needn't be nearer the real one than the gap without."], "caution": "Some of these results are doubtful; see the notes after them.", "structure": {"cell": {"a": 6.308, "c": 12.609}, "sites": [["Cd", "8d", 0.2721, 0.25, 0.125], ["Te", "4a", 0, 0, 0], ["Se", "4b", 0, 0, 0.5]], "relaxed_in": "r²SCAN+rVV10", "starting_structure": "a calculated one from the Alexandria database"}, "values": {"infrared_active_lines": 9, "strongest_line_cm-1": 149, "its_intensity_km_per_mol": 147, "total_intensity_km_per_mol": 579, "highest_polar_longitudinal_frequency_cm-1": 197, "lines": [{"frequency_cm-1": 36, "symmetry": "E (⊥ c)", "relative_intensity": 0, "raman_active": true, "kinetic_energy": "Cd 65%, Te 26%"}, {"frequency_cm-1": 46, "symmetry": "E (⊥ c)", "relative_intensity": 0, "raman_active": true, "kinetic_energy": "Cd 73%, Se 17%"}, {"frequency_cm-1": 54, "symmetry": "B1", "relative_intensity": null, "raman_active": true, "kinetic_energy": "Cd 65%, Te 25%"}, {"frequency_cm-1": 54, "symmetry": "B2 (∥ c)", "relative_intensity": 0, "raman_active": true, "kinetic_energy": "Cd 67%, Te 17%, Se 15%"}, {"frequency_cm-1": 122, "symmetry": "A2", "relative_intensity": null, "raman_active": false, "kinetic_energy": "Cd 100%", "motion": "stretches Cd–Te"}, {"frequency_cm-1": 124, "symmetry": "A1", "relative_intensity": null, "raman_active": true, "kinetic_energy": "Cd 100%"}, {"frequency_cm-1": 137, "symmetry": "E (⊥ c)", "relative_intensity": 45, "raman_active": true, "kinetic_energy": "Te 69%, Cd 20%", "motion": "stretches Cd–Te"}, {"frequency_cm-1": 137, "symmetry": "A2", "relative_intensity": null, "raman_active": false, "kinetic_energy": "Cd 100%", "motion": "stretches Cd–Se"}, {"frequency_cm-1": 143, "symmetry": "B2 (∥ c)", "relative_intensity": 74, "raman_active": true, "kinetic_energy": "Te 50%, Cd 49%", "motion": "stretches Cd–Te"}, {"frequency_cm-1": 143, "symmetry": "B1", "relative_intensity": null, "raman_active": true, "kinetic_energy": "Te 73%, Cd 18%", "motion": "stretches Cd–Te"}, {"frequency_cm-1": 149, "symmetry": "E (⊥ c)", "relative_intensity": 100, "raman_active": true, "kinetic_energy": "Te 55%, Cd 38%", "motion": "stretches Cd–Te"}, {"frequency_cm-1": 167, "symmetry": "E (⊥ c)", "relative_intensity": 89, "raman_active": true, "kinetic_energy": "Se 68%, Cd 25%", "motion": "stretches Cd–Se"}, {"frequency_cm-1": 177, "symmetry": "B1", "relative_intensity": null, "raman_active": true, "kinetic_energy": "Se 82%, Cd 17%", "motion": "stretches Cd–Se"}, {"frequency_cm-1": 178, "symmetry": "B2 (∥ c)", "relative_intensity": 58, "raman_active": true, "kinetic_energy": "Se 65%, Cd 32%", "motion": "stretches Cd–Se"}, {"frequency_cm-1": 184, "symmetry": "E (⊥ c)", "relative_intensity": 28, "raman_active": true, "kinetic_energy": "Se 70%, Cd 27%", "motion": "stretches Cd–Se"}]}, "measured": ["Measured on CdSe0.5Te0.5 (alloy, wurtzite, P63mc): zone-centre LO phonon 157 cm⁻¹ (single crystal, 300 K, CdTe-like mode, average of A1 and E1, far-infrared reflectivity).", "Measured on CdSe0.5Te0.5 (alloy, wurtzite, P63mc): zone-centre LO phonon 194 cm⁻¹ (single crystal, 300 K, CdSe-like mode, average of A1 and E1, far-infrared reflectivity)."], "ground_state": {"method": "r²SCAN+rVV10", "program": "dft", "energy_above_hull_meV_per_atom": 7, "magnetic_order": "none"}, "notes_on_the_results": {"notes": ["The second strongest line, at 167 cm⁻¹, is 89% as strong as the strongest, so a small error could make them change places.", "The Born charges, as means over directions and each element's atoms, are 2.25 for Cd, −2.05 for Te and −2.44 for Se."]}, "run_times": {"this_property": ["r²SCAN+rVV10 finite-difference Γ-point phonons with their ground state (8 atoms, 5×5×5 k-mesh): 56 s on 16 vCPUs (AMD EPYC).", "r²SCAN DFPT permittivity and Born charges with their ground state (8 atoms, 5×5×5 k-mesh, 7×7×7 k-mesh for the density and further k-points of its own for the field's response): 1.8 min on 16 vCPUs (AMD EPYC).", "Together these used 44 vCPU-minutes."]}}